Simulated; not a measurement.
{"formula": "Tl2HgF4", "space_group": "Cmmm", "property": "Bader charges", "method": {"name": "r²SCAN, with Bader's analysis of the density", "program": "our DFT code", "known_error": "In our tests on over 100 crystals, our DFT code's and VASP's mean charges of an element differed by 0.01 e in the median, and by about 0.3 e at most, in perchlorates, where our DFT code's match a calculation with all the electrons."}, "notes": ["A Bader charge is not an oxidation state: in a salt it's usually smaller, and in an alloy it also counts how the atoms share the space.", "Our own script averages the atoms' charges, and gives any maximum of the density on a bond between two like atoms of a non-metal or metalloid to those atoms.", "The values leave out spin–orbit coupling.", "The remaining notes are on the crystal's structure and ground state.", "Without spin–orbit coupling, the gap in r²SCAN of a halide of Tl or Pb is typically about 10% too narrow."], "structure": {"cell": {"a": 8.158, "b": 10.66, "c": 3.718}, "sites": [["Tl", "4e", 0.25, 0.25, 0], ["Hg", "2c", 0.5, 0, 0.5], ["F", "4g", 0.32, 0, 0], ["F", "4j", 0, 0.2886, 0.5]], "relaxed_in": "r²SCAN", "starting_structure": "a calculated one, made by putting other elements into a structure from the Materials Project or the Crystallography Open Database and relaxing it with the learned potential PET-OMat"}, "values": {"mean_charges_e": {"Tl": 0.87, "Hg": 1.27, "F": -0.75}, "mean_basin_volumes_Å3": {"Tl": 29.9, "Hg": 18.9, "F": 15.5}}, "ground_state": {"method": "r²SCAN", "program": "our DFT code", "energy_above_hull_meV_per_atom": 76, "magnetic_order": "none"}, "notes_on_the_results": {"notes": ["The basins leave out 13% of the cell, where the density is under 0.001 electrons per bohr³."]}, "run_times": {"this_property": ["Our DFT code, r²SCAN single point with Bader charges (7 atoms, 240 k-points): 10 s on 4 vCPUs (Intel Xeon)."]}}